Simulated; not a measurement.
{"formula": "BaSi7P10", "space_group": "P1", "property": "point defect", "of": {"defect": "Mn on Si's site", "site": ["Si", "1a", 0.4145, 0.2986, 0.7394]}, "method": {"name": "r²SCAN supercell at one k-point, searched from several starting structures in PBEsol, corrected for its size, and set against HSE06's band edges", "program": "VASP 6.6.1, with our DFT code for the band edges and the permittivity, and pydefect 0.10.1 for the correction", "known_error": "Twenty-nine levels of Ti to Cu, nearly all in tetrahedral semiconductors, were 0.2 eV from measured ones on average, but both in gaps of over 3.5 eV were 0.8 too high; formation energies were 0.5 eV off for Schottky and Frenkel pairs, nearly all in halides, and a like calculation of neutral oxygen vacancies was 0.8 eV off."}, "caution": "Some of these results are doubtful; see the notes after them.", "structure": {"cell": {"a": 6.218, "b": 8.157, "c": 8.203, "alpha": 106.8, "beta": 98.75, "gamma": 105.32}, "sites": [["Ba", "1a", -0.002, 0.0011, 0.0004], ["Si", "1a", 0.0407, 0.825, 0.4482], ["Si", "1a", 0.2354, 0.586, 0.0878], ["Si", "1a", 0.4145, 0.2986, 0.7394], ["Si", "1a", 0.4861, 0.6427, 0.5236], ["Si", "1a", 0.5692, 0.0114, 0.3634], ["Si", "1a", 0.6651, 0.3833, 0.1722], ["Si", "1a", 0.9463, 0.4645, 0.6196], ["P", "1a", 0.1008, 0.3566, 0.8182], ["P", "1a", 0.2087, 0.7265, 0.6459], ["P", "1a", 0.2784, 0.092, 0.4575], ["P", "1a", 0.3527, 0.4327, 0.2535], ["P", "1a", 0.4493, 0.8453, 0.0837], ["P", "1a", 0.5436, 0.1678, 0.9136], ["P", "1a", 0.6659, 0.554, 0.7262], ["P", "1a", 0.7554, 0.9069, 0.5576], ["P", "1a", 0.8352, 0.255, 0.3486], ["P", "1a", 0.9178, 0.6393, 0.1659]], "relaxed_in": "r²SCAN", "starting_structure": "a calculated one from the Open Quantum Materials Database"}, "values": {"host_band_gap_eV": 1.38, "stable_charges": [2, -1, -2], "further_charges_may_be_stable": true, "transition_levels": [{"charges": "+2/-1", "above_valence_band_eV": null, "below_conduction_band_eV": null}, {"charges": "-1/-2", "above_valence_band_eV": 1.3, "below_conduction_band_eV": 0.08}], "formation_energy_with_fermi_level_at_valence_band_top_eV": {"+2": null, "+1": 1.2, "0": 1.72, "-1": 2.02, "-2": 3.32}, "formation_energy_with_fermi_level_in_mid_gap_eV": 1.33, "growth_for_these_energies": {"favours_the_defect": "most", "chemical_potentials_from_elements_at_0_K_eV": {"Mn": -0.92, "Si": -0.23}, "in_equilibrium_with": ["solid MnP₄ from the Materials Project", "solid BaMn₂P₂ from the Materials Project", "solid MnSiP₂ from the Materials Project"]}, "unpaired_electrons": {"+2": 3, "-1": 4, "-2": 5}}, "ground_state": {"method": "r²SCAN", "program": "our DFT code", "energy_above_hull_meV_per_atom": 0, "magnetic_order": "none"}, "notes_on_the_results": {"notes": ["Charges from +3 to −3 were calculated, in a supercell of 54 atoms whose images lie 9.6 Å apart. There, at one mean-value k-point, away from Γ, VASP relaxed 43 defect structures with PBEsol, and then, with r²SCAN, the best at each charge that the defect held. A relaxation stops, often at its first step in the second functional, once it is predicted to gain under 4 meV more in the first or 8 meV in the second, and that gain is counted. One that runs out of steps may have up to 50 meV left. The size correction (after Kumagai and Oba) uses a static permittivity of 13.2 to 14.4 by axis. Of three sites it is on one that may not be the lowest, since their order in PBEsol at a charge of +3 turns on where the size correction is centred. Its other charges were started only there, and on another site its levels may differ. Of the seven sites that Si has, only three were calculated.", "Aligned by the mean electrostatic potential, HSE06's valence-band top lies 0.29 eV below r²SCAN's, and its conduction-band bottom 0.09 eV above r²SCAN's, whose gap is 1.00 eV with the supercell's settings. Unless it is said below, a deep level stays put while those edges move, so its depth changes by that edge's shift.", "At a charge of +2, with three unpaired electrons and 83% of the atoms' spin on one Mn, it has 4 P at 2.26 to 2.55 Å, where Si had 4 P at 2.19 to 2.30 Å, and lies 0.3 Å off the site, and one P atom has moved 1.0 Å towards the defect's site, and two P have formed a bond of 2.30 Å. At a charge of −1, with four unpaired electrons and 90% of the atoms' spin on one Mn, it has 4 P at 2.29 to 2.44 Å, where Si had 4 P at 2.19 to 2.30 Å. At a charge of −2, with five unpaired electrons and 95% of the atoms' spin on one Mn, it has 4 P at 2.34 to 2.43 Å, where Si had 4 P at 2.19 to 2.30 Å.", "Where Mn has a partly filled d or f shell, its levels are less sure, since r²SCAN misplaces such a shell. That near the conduction-band bottom, and at so high a charge, (−1/−2) may not lie in the gap at all, given the error of the correction for the cell's size.", "Elemental Mn is taken as antiferromagnetic, body-centred cubic δ-Mn. That came out below α-Mn, the real form at room temperature, in the collinear magnetic orders that we calculated.", "The level (−1/−2) lies inside r²SCAN's own conduction band, and would leave the gap if it moved with that edge to HSE06's. Only the nearest neighbours are listed, so longer bonds may be left out.", "At one or more charges, the potentials at the distant atoms, on which the correction for the supercell's size is aligned, disagree among themselves. So that correction is unusually uncertain there, and the values that it's likeliest to spoil aren't given.", "The remaining notes are on the crystal's structure and ground state.", "At its size, the gap in r²SCAN is typically 20 to 40% too narrow, by our tests, and can be under half the real one."]}, "run_times": {"this_property": ["Our DFT code, r²SCAN single point (18 atoms, 36 k-points): 16 s on 4 vCPUs (AMD EPYC).", "Our DFT code, HSE06 single point with band energies (18 atoms, 45 k-points, bands at 5 k-points): 11 min on 32 vCPUs (AMD EPYC).", "Our DFT code, r²SCAN single point with band energies (18 atoms, 60 k-points, bands at 4 k-points): 9 s on 16 vCPUs (AMD EPYC).", "Our DFT code, r²SCAN DFPT Γ-point phonons, permittivity and Born charges with their ground state (18 atoms, 80 k-points, further k-points of its own for the field's response): 3.5 min on 16 vCPUs (AMD EPYC).", "pydefect, finite-size charge corrections, 47 runs: 2 to 3 s each on 4 vCPUs (AMD EPYC), summing to 1.7 min.", "Its runs, timed or not, include those on the perfect crystal, and any on an element, but not those behind its hull of competing phases."]}}